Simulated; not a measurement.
{"formula": "SrYNiO4", "space_group": "I4mm", "property": "magnetic moments under pressure", "method": {"name": "r²SCAN+U (U = 2.4 eV on Ni), from cells of slightly less and more volume with the shape and atoms relaxed, at 0 K", "program": "dft", "known_error": "In our tests of r²SCAN on three strongly magnetic metals, the net moment's fall with pressure was within 12% of the measured one in two of them, but three times too small in YFe₂, and in 29 crystals whose d ln m/d ln V was 1 or more, another meta-GGA found no magnetic order in half, and typically differed by a factor of two in the rest."}, "notes": ["The remaining notes are on the crystal's structure and ground state.", "r²SCAN+U can choose the wrong magnetic order, or give one to a crystal that really has none."], "caution": "The crystal's structure or ground state is in some doubt; see the notes after the results.", "structure": {"cell": {"a": 3.75, "c": 12.083}, "sites": [["Sr", "2a", 0, 0, 0], ["Y", "2a", 0, 0, 0.2801], ["Ni", "2a", 0, 0, 0.6404], ["O", "2a", 0, 0, 0.4653], ["O", "2a", 0, 0, 0.8047], ["O", "4b", 0, 0.5, 0.1548]], "relaxed_in": "r²SCAN+U (U = 2.4 eV on Ni)", "starting_structure": "a guess, made by putting other elements into another crystal's structure, and relaxing or resizing it with learned potentials"}, "values": {"log_moment_slope_with_log_volume": 1.22, "hydrostatic_bulk_modulus_GPa": 153}, "ground_state": {"method": "r²SCAN+U", "program": "dft", "energy_above_hull_meV_per_atom": 51, "magnetic_order": "ferromagnetic", "kind_of_order_is_decided_in_this_method": false}, "notes_on_the_results": {"notes": ["With 2% less and more volume (steps of 0.02 in ln V), and the shape and atoms relaxed, in the same magnetic order, the pressure changes by +3.21 and −2.92 GPa, which is a bulk modulus of 153 GPa. Each 1% of volume changes a by 0.37% and c by 0.26%.", "The integral of the spin density's size, which is 0.21 μB per atom, changes by −2.39% when squeezed and by +2.50% when stretched, so d ln m/d ln V is 1.22. The net moment doesn't change.", "The remaining notes are on the crystal's structure and ground state.", "The magnetic order is undecided, since the lowest states are too close to rank with confidence.", "The Ni ions lie on a symmetry axis and, by a rough count from the net moment, may have their d level partly filled, and no run started from a Jahn–Teller distortion that alternates from ion to ion. So r²SCAN+U could have missed a gap that needs such a distortion, or an order of the orbitals or charges.", "The crystal comes out as a metal with its U, which suits insulators: a U favours moments, and an order of charges or orbitals that would open a gap can be missed."]}, "run_times": {"this_property": ["r²SCAN+U relaxation in a fixed cell, 7 runs (7 atoms, 1,125 k-points, spin-polarised): from 17 s to 59 s (both of those: 4 steps) on 16 vCPUs, summing to 3.5 min."]}}